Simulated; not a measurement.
{"material": "amorphous Mg₀.₉Hf₀.₁O₀.₆₇N₀.₂₉ on GaN", "family": "amorphous insulators on GaN and silicon carbide", "design": {"channel": "GaN", "host": "Mg", "guest": "Hf", "share": 0.1, "nitrogen": 0.3}, "what": "one periodic stack of amorphous Mg₀.₉Hf₀.₁O₀.₆₇N₀.₂₉ and GaN(0001), with two interfaces", "formula": "Ga120Hf7Mg63H18N142O53", "method": "Quenched from the melt with the learned potential PET-MAD, and partly relaxed in r²SCAN with the channel's inner planes held. The barriers use this stack's line-up, HSE06 edges for the channel, and dielectric-dependent PBE0 edges for the vibrating glass. The channel is two mirrored halves, whose backs are capped with hydrogen and face each other across a gap.", "check_against_measurements": {"summary": "Barriers for holes were compared with 18 photoemission values from three groups, mostly of simple oxides on GaN. A change of insulator within one group's values was 0.63 eV off, against 1.03 eV for predicting no change, but among the metal oxides alone it was hardly better than predicting no change. Barriers for electrons failed the same check (1.6 eV off, no better than no change), and oxynitrides, the interface's own dipole and the other properties are unchecked.", "properties": {"barrier for holes": {"bar": "missed, with an error in a change of 0.63 eV, where 0.5 was allowed and predicting no change gives 1.03", "least_change_taken_as_resolved": "0.65 eV"}}, "failed": {"barrier for electrons": "an error in a change of 1.63 eV, against a bar of 0.50 and 1.60 for predicting no change"}}, "known_limit": "Against 12 measured cases on GaN and SiC, ten of this method's conduction edges were within about 0.8 eV, as often high as low. MgO's was about 3 eV too low, and that of an oxide of Al and Ti 1.5 eV too high. So a change in the barrier for electrons between insulators was no better than predicting none.", "caveats": ["By our own rule, a cell is partly crystallised if its cations' strongest Bragg peak is over half a perfect crystal's. Glassy ones have 0.15 to 0.4 of it, and some lie between.", "The hybrid's gaps of these glasses can miss those of real films by about 2 eV either way. Silica's is 9.9 eV against a measured 8.9 (Afanas'ev and Stesmans, 2000), and MgO's barriers on GaN are 2.3 eV for holes and 0.1 for electrons, against a measured 1.2 and 2.8 (Supardan and colleagues, 2019)."], "why_null": "On GaN, this method put the conduction edge about 3 eV too low for MgO, and 1.5 eV too high for an oxide of Al and Ti, so it gives no barrier for electrons for insulators like those.", "against_photoemission": "This very pair wasn't compared. In the check's MgO on GaN, the insulator's conduction edge over the channel's valence edge is 2.91 eV below one group's measured value, and the barrier for holes is 1.12 eV above one group's measured value. Nitrogen moves the valence edge, and this design may miss by another amount.", "quench_ps": 14.1, "partly_crystallised": false, "strongest_bragg_peak_of_the_cations": 0.272, "barriers_ev": {"electrons": null, "holes": 0.304}, "r2scan_gap_at_one_k_point_ev": 0.817, "largest_force_left_ev_angstrom": 0.035, "structure_from_learned_potential": {"lattice_angstrom": [[9.567, 5.524, 0.0], [-9.567, 5.524, 0.0], [0.0, 0.0, 46.971]], "sites_fractional": [["Ga", 0.0039, 0.4967, 0.6021], ["Ga", 0.1696, 0.8313, 0.5966], ["Ga", 0.0011, 0.001, 0.595], ["Ga", 0.1663, 0.3281, 0.5958], ["Ga", 0.3373, 0.6643, 0.5971], ["Ga", 0.3304, 0.1598, 0.5986], ["Ga", 0.4948, 0.494, 0.5972], ["Ga", 0.6693, 0.8333, 0.5965], ["Ga", 0.4971, 0.9989, 0.5964], ["Ga", 0.6578, 0.3305, 0.6003], ["Ga", 0.8344, 0.6677, 0.5965], ["Ga", 0.8256, 0.1656, 0.5992], ["N", 0.1673, 0.6617, 0.5849], ["N", 0.3315, 0.9961, 0.5826], ["N", 0.1675, 0.1645, 0.5825], ["N", 0.3317, 0.4974, 0.5833], ["N", 0.5014, 0.8323, 0.5838], ["N", 0.4951, 0.3297, 0.5836], ["N", 0.6649, 0.663, 0.5842], ["N", 0.8327, 0.0004, 0.5833], ["N", 0.6619, 0.1676, 0.5836], ["N", 0.8351, 0.4984, 0.5862], ["N", 0.0013, 0.8317, 0.5835], ["N", 0.9988, 0.3318, 0.5848], ["Ga", 0.1659, 0.6649, 0.5427], ["Ga", 0.3333, 0.0001, 0.5417], ["Ga", 0.1676, 0.1668, 0.5415], ["Ga", 0.3333, 0.4997, 0.5418], ["Ga", 0.5001, 0.8335, 0.542], ["Ga", 0.4998, 0.3324, 0.5424], ["Ga", 0.6663, 0.6659, 0.5421], ["Ga", 0.8332, 0.0009, 0.542], ["Ga", 0.6664, 0.1674, 0.5425], ["Ga", 0.8337, 0.4986, 0.5435], ["Ga", 0.0003, 0.833, 0.5417], ["Ga", 0.9993, 0.3334, 0.5429], ["N", 0.0, 0.5, 0.5284], ["N", 0.1667, 0.8333, 0.5284], ["N", 0.0, 0.0, 0.5284], ["N", 0.1667, 0.3333, 0.5284], ["N", 0.3333, 0.6667, 0.5284], ["N", 0.3333, 0.1667, 0.5284], ["N", 0.5, 0.5, 0.5284], ["N", 0.6667, 0.8333, 0.5284], ["N", 0.5, 0.0, 0.5284], ["N", 0.6667, 0.3333, 0.5284], ["N", 0.8333, 0.6667, 0.5284], ["N", 0.8333, 0.1667, 0.5284], ["Ga", 0.0, 0.5, 0.4868], ["Ga", 0.1667, 0.8333, 0.4868], ["Ga", 0.0, 0.0, 0.4868], ["Ga", 0.1667, 0.3333, 0.4868], ["Ga", 0.3333, 0.6667, 0.4868], ["Ga", 0.3333, 0.1667, 0.4868], ["Ga", 0.5, 0.5, 0.4868], ["Ga", 0.6667, 0.8333, 0.4868], ["Ga", 0.5, 0.0, 0.4868], ["Ga", 0.6667, 0.3333, 0.4868], ["Ga", 0.8333, 0.6667, 0.4868], ["Ga", 0.8333, 0.1667, 0.4868], ["N", 0.1667, 0.6667, 0.4731], ["N", 0.3333, 1.0, 0.4731], ["N", 0.1667, 0.1667, 0.4731], ["N", 0.3333, 0.5, 0.4731], ["N", 0.5, 0.8333, 0.4731], ["N", 0.5, 0.3333, 0.4731], ["N", 0.6667, 0.6667, 0.4731], ["N", 0.8333, 1.0, 0.4731], ["N", 0.6667, 0.1667, 0.4731], ["N", 0.8333, 0.5, 0.4731], ["N", 0.0, 0.8333, 0.4731], ["N", 1.0, 0.3333, 0.4731], ["Ga", 0.1667, 0.6667, 0.4315], ["Ga", 0.3333, 1.0, 0.4315], ["Ga", 0.1667, 0.1667, 0.4315], ["Ga", 0.3333, 0.5, 0.4315], ["Ga", 0.5, 0.8333, 0.4315], ["Ga", 0.5, 0.3333, 0.4315], ["Ga", 0.6667, 0.6667, 0.4315], ["Ga", 0.8333, 1.0, 0.4315], ["Ga", 0.6667, 0.1667, 0.4315], ["Ga", 0.8333, 0.5, 0.4315], ["Ga", 0.0, 0.8333, 0.4315], ["Ga", 1.0, 0.3333, 0.4315], ["N", 0.0, 0.5, 0.4178], ["N", 0.1667, 0.8333, 0.4178], ["N", 0.0, 0.0, 0.4178], ["N", 0.1667, 0.3333, 0.4178], ["N", 0.3333, 0.6667, 0.4178], ["N", 0.3333, 0.1667, 0.4178], ["N", 0.5, 0.5, 0.4178], ["N", 0.6667, 0.8333, 0.4178], ["N", 0.5, 0.0, 0.4178], ["N", 0.6667, 0.3333, 0.4178], ["N", 0.8333, 0.6667, 0.4178], ["N", 0.8333, 0.1667, 0.4178], ["Ga", 0.0, 0.5, 0.3762], ["Ga", 0.1667, 0.8333, 0.3762], ["Ga", 0.0, 0.0, 0.3762], ["Ga", 0.1667, 0.3333, 0.3762], ["Ga", 0.3333, 0.6667, 0.3762], ["Ga", 0.3333, 0.1667, 0.3762], ["Ga", 0.5, 0.5, 0.3762], ["Ga", 0.6667, 0.8333, 0.3762], ["Ga", 0.5, 0.0, 0.3762], ["Ga", 0.6667, 0.3333, 0.3762], ["Ga", 0.8333, 0.6667, 0.3762], ["Ga", 0.8333, 0.1667, 0.3762], ["N", 0.1667, 0.6667, 0.3625], ["N", 0.3333, 1.0, 0.3625], ["N", 0.1667, 0.1667, 0.3625], ["N", 0.3333, 0.5, 0.3625], ["N", 0.5, 0.8333, 0.3625], ["N", 0.5, 0.3333, 0.3625], ["N", 0.6667, 0.6667, 0.3625], ["N", 0.8333, 1.0, 0.3625], ["N", 0.6667, 0.1667, 0.3625], ["N", 0.8333, 0.5, 0.3625], ["N", 0.0, 0.8333, 0.3625], ["N", 1.0, 0.3333, 0.3625], ["H", 0.3333, 1.0, 0.3408], ["H", 0.1667, 0.1667, 0.3408], ["H", 0.3333, 0.5, 0.3408], ["H", 0.5, 0.8333, 0.3408], ["H", 0.6667, 0.6667, 0.3408], ["H", 0.6667, 0.1667, 0.3408], ["H", 0.8333, 0.5, 0.3408], ["H", 0.0, 0.8333, 0.3408], ["H", 1.0, 0.3333, 0.3408], ["Ga", 0.0035, 0.503, 0.0005], ["Ga", 0.1708, 0.8362, 0.9994], ["Ga", 0.0033, 0.9999, 1.0], ["Ga", 0.1709, 0.3359, 0.9997], ["Ga", 0.34, 0.6771, 0.9991], ["Ga", 0.3472, 0.1615, 0.0036], ["Ga", 0.5028, 0.5037, 0.002], ["Ga", 0.6707, 0.8394, 0.0016], ["Ga", 0.4968, 0.0193, 0.0023], ["Ga", 0.6703, 0.3329, 0.9976], ["Ga", 0.8329, 0.6677, 0.9989], ["Ga", 0.8393, 0.168, 0.997], ["N", 0.1707, 0.6682, 0.0135], ["N", 0.3255, 0.9911, 0.0188], ["N", 0.1753, 0.1689, 0.012], ["N", 0.3351, 0.5059, 0.0129], ["N", 0.5039, 0.8462, 0.0125], ["N", 0.5081, 0.3407, 0.0145], ["N", 0.6691, 0.6711, 0.014], ["N", 0.8398, 0.0058, 0.0133], ["N", 0.6787, 0.173, 0.013], ["N", 0.8348, 0.5021, 0.0128], ["N", 0.9996, 0.8322, 0.013], ["N", 0.0029, 0.3331, 0.0126], ["Ga", 0.1675, 0.6676, 0.055], ["Ga", 0.3319, 0.998, 0.0581], ["Ga", 0.1678, 0.1668, 0.055], ["Ga", 0.3333, 0.501, 0.0551], ["Ga", 0.4999, 0.835, 0.055], ["Ga", 0.5022, 0.3346, 0.0557], ["Ga", 0.6679, 0.6672, 0.0556], ["Ga", 0.8345, 0.0017, 0.0551], ["Ga", 0.6693, 0.1684, 0.0549], ["Ga", 0.8331, 0.5002, 0.0547], ["Ga", 0.0004, 0.8329, 0.0548], ["Ga", 0.9997, 0.3329, 0.0548], ["N", 0.0, 0.5, 0.0689], ["N", 0.1667, 0.8333, 0.0689], ["N", 0.0, 0.0, 0.0689], ["N", 0.1667, 0.3333, 0.0689], ["N", 0.3333, 0.6667, 0.0689], ["N", 0.3333, 0.1667, 0.0689], ["N", 0.5, 0.5, 0.0689], ["N", 0.6667, 0.8333, 0.0689], ["N", 0.5, 0.0, 0.0689], ["N", 0.6667, 0.3333, 0.0689], ["N", 0.8333, 0.6667, 0.0689], ["N", 0.8333, 0.1667, 0.0689], ["Ga", 0.0, 0.5, 0.1106], ["Ga", 0.1667, 0.8333, 0.1106], ["Ga", 0.0, 0.0, 0.1106], ["Ga", 0.1667, 0.3333, 0.1106], ["Ga", 0.3333, 0.6667, 0.1106], ["Ga", 0.3333, 0.1667, 0.1106], ["Ga", 0.5, 0.5, 0.1106], ["Ga", 0.6667, 0.8333, 0.1106], ["Ga", 0.5, 0.0, 0.1106], ["Ga", 0.6667, 0.3333, 0.1106], ["Ga", 0.8333, 0.6667, 0.1106], ["Ga", 0.8333, 0.1667, 0.1106], ["N", 0.1667, 0.6667, 0.1242], ["N", 0.3333, 1.0, 0.1242], ["N", 0.1667, 0.1667, 0.1242], ["N", 0.3333, 0.5, 0.1242], ["N", 0.5, 0.8333, 0.1242], ["N", 0.5, 0.3333, 0.1242], ["N", 0.6667, 0.6667, 0.1242], ["N", 0.8333, 1.0, 0.1242], ["N", 0.6667, 0.1667, 0.1242], ["N", 0.8333, 0.5, 0.1242], ["N", 0.0, 0.8333, 0.1242], ["N", 1.0, 0.3333, 0.1242], ["Ga", 0.1667, 0.6667, 0.1659], ["Ga", 0.3333, 1.0, 0.1659], ["Ga", 0.1667, 0.1667, 0.1659], ["Ga", 0.3333, 0.5, 0.1659], ["Ga", 0.5, 0.8333, 0.1659], ["Ga", 0.5, 0.3333, 0.1659], ["Ga", 0.6667, 0.6667, 0.1659], ["Ga", 0.8333, 1.0, 0.1659], ["Ga", 0.6667, 0.1667, 0.1659], ["Ga", 0.8333, 0.5, 0.1659], ["Ga", 0.0, 0.8333, 0.1659], ["Ga", 1.0, 0.3333, 0.1659], ["N", 0.0, 0.5, 0.1795], ["N", 0.1667, 0.8333, 0.1795], ["N", 0.0, 0.0, 0.1795], ["N", 0.1667, 0.3333, 0.1795], ["N", 0.3333, 0.6667, 0.1795], ["N", 0.3333, 0.1667, 0.1795], ["N", 0.5, 0.5, 0.1795], ["N", 0.6667, 0.8333, 0.1795], ["N", 0.5, 0.0, 0.1795], ["N", 0.6667, 0.3333, 0.1795], ["N", 0.8333, 0.6667, 0.1795], ["N", 0.8333, 0.1667, 0.1795], ["Ga", 0.0, 0.5, 0.2212], ["Ga", 0.1667, 0.8333, 0.2212], ["Ga", 0.0, 0.0, 0.2212], ["Ga", 0.1667, 0.3333, 0.2212], ["Ga", 0.3333, 0.6667, 0.2212], ["Ga", 0.3333, 0.1667, 0.2212], ["Ga", 0.5, 0.5, 0.2212], ["Ga", 0.6667, 0.8333, 0.2212], ["Ga", 0.5, 0.0, 0.2212], ["Ga", 0.6667, 0.3333, 0.2212], ["Ga", 0.8333, 0.6667, 0.2212], ["Ga", 0.8333, 0.1667, 0.2212], ["N", 0.1667, 0.6667, 0.2348], ["N", 0.3333, 1.0, 0.2348], ["N", 0.1667, 0.1667, 0.2348], ["N", 0.3333, 0.5, 0.2348], ["N", 0.5, 0.8333, 0.2348], ["N", 0.5, 0.3333, 0.2348], ["N", 0.6667, 0.6667, 0.2348], ["N", 0.8333, 1.0, 0.2348], ["N", 0.6667, 0.1667, 0.2348], ["N", 0.8333, 0.5, 0.2348], ["N", 0.0, 0.8333, 0.2348], ["N", 1.0, 0.3333, 0.2348], ["H", 0.3333, 1.0, 0.2565], ["H", 0.1667, 0.1667, 0.2565], ["H", 0.3333, 0.5, 0.2565], ["H", 0.5, 0.8333, 0.2565], ["H", 0.6667, 0.6667, 0.2565], ["H", 0.6667, 0.1667, 0.2565], ["H", 0.8333, 0.5, 0.2565], ["H", 0.0, 0.8333, 0.2565], ["H", 1.0, 0.3333, 0.2565], ["Hf", 0.9732, 0.7793, 0.8783], ["O", 0.6301, 0.9435, 0.6866], ["O", 0.6579, 0.8629, 0.9092], ["Mg", 0.7104, 0.2096, 0.9342], ["O", 0.4844, 0.4964, 0.6372], ["Mg", 0.3397, 0.0575, 0.7801], ["N", 0.9909, 0.1474, 0.6833], ["O", 0.4668, 0.743, 0.727], ["N", 0.0131, 0.6887, 0.9116], ["O", 0.4575, 0.0837, 0.6964], ["Mg", 0.0586, 0.0916, 0.82], ["Mg", 0.2805, 0.0212, 0.8367], ["Mg", 0.2634, 0.6485, 0.7167], ["Mg", 0.7915, 0.657, 0.7152], ["O", 0.6271, 0.7418, 0.7918], ["O", 0.6275, 0.4521, 0.8015], ["N", 0.3422, 0.4067, 0.7538], ["Mg", 0.3374, 0.5062, 0.9435], ["Mg", 0.8316, 0.9769, 0.9377], ["N", 0.3845, 0.9381, 0.8606], ["Mg", 0.7593, 0.8722, 0.8751], ["O", 0.1809, 0.5144, 0.9156], ["O", 0.5157, 0.1239, 0.8083], ["N", 0.4612, 0.1365, 0.9744], ["O", 0.6287, 0.6378, 0.6918], ["O", 0.8386, 0.6778, 0.6381], ["O", 0.9378, 0.9397, 0.7948], ["Mg", 0.866, 0.525, 0.9385], ["O", 0.9566, 0.633, 0.7061], ["O", 0.9481, 0.9359, 0.9047], ["Hf", 0.4979, 0.9487, 0.718], ["Mg", 0.6851, 0.3363, 0.7307], ["N", 0.3296, 0.3042, 0.6907], ["Mg", 0.0416, 0.5464, 0.8889], ["Mg", 0.237, 0.76, 0.8429], ["N", 0.1902, 0.8531, 0.9597], ["Mg", 0.472, 0.3245, 0.6542], ["O", 0.8956, 0.0413, 0.8489], ["O", 0.0868, 0.4836, 0.746], ["Mg", 0.3163, 0.4869, 0.6565], ["O", 0.012, 0.5094, 0.9613], ["Mg", 0.4799, 0.6761, 0.8226], ["O", 0.7708, 0.6999, 0.8695], ["O", 0.6789, 0.1282, 0.8646], ["O", 0.6011, 0.8449, 0.8469], ["Mg", 0.5124, 0.2867, 0.8251], ["Hf", 0.6337, 0.124, 0.7744], ["N", 0.8125, 0.1584, 0.6386], ["Mg", 0.1445, 0.8227, 0.7067], ["N", 0.3157, 0.1439, 0.6379], ["Mg", 0.0079, 0.8326, 0.942], ["O", 0.4477, 0.9318, 0.7643], ["Mg", 0.5039, 0.322, 0.9507], ["Mg", 0.2802, 0.3381, 0.8301], ["O", 0.1928, 0.7575, 0.7402], ["Mg", 0.0505, 0.0851, 0.8764], ["O", 0.6983, 0.3636, 0.9567], ["N", 0.3322, 0.1812, 0.9265], ["Mg", 0.349, 0.1527, 0.7179], ["O", 0.1708, 0.8257, 0.6365], ["Mg", 0.9982, 0.8649, 0.7617], ["Mg", 0.4904, 0.7581, 0.7681], ["N", 0.1092, 0.3177, 0.8081], ["Mg", 0.0738, 0.4607, 0.8275], ["N", 0.5554, 0.3245, 0.8695], ["Mg", 0.2599, 0.7788, 0.7782], ["Mg", 0.8412, 0.0056, 0.6505], ["N", 0.3123, 0.644, 0.7961], ["Mg", 0.553, 0.9277, 0.8838], ["Mg", 0.6636, 0.8111, 0.7113], ["Mg", 0.1966, 0.6766, 0.6528], ["O", 0.3006, 0.8037, 0.6869], ["Mg", 0.0158, 0.7904, 0.8148], ["O", 0.4485, 0.5119, 0.9065], ["Hf", 0.17, 0.1574, 0.6615], ["N", 0.2008, 0.286, 0.8751], ["Mg", 0.7592, 0.9031, 0.8162], ["Mg", 0.1872, 0.1922, 0.7674], ["Mg", 0.0012, 0.6043, 0.748], ["O", 0.6471, 0.4945, 0.7388], ["O", 0.4998, 0.4952, 0.962], ["Mg", 0.814, 0.4625, 0.8001], ["Mg", 0.8077, 0.1291, 0.6995], ["Mg", 0.5162, 0.8437, 0.6518], ["Mg", 0.4761, 0.4802, 0.7162], ["O", 0.1833, 0.4901, 0.6897], ["O", 0.6746, 0.8279, 0.6367], ["Mg", 0.5929, 0.5286, 0.8673], ["N", 0.0259, 0.1878, 0.7456], ["Mg", 0.8399, 0.1796, 0.8365], ["Mg", 0.1622, 0.1654, 0.9441], ["Mg", 0.6448, 0.1646, 0.6504], ["Mg", 0.0158, 0.8422, 0.65], ["Mg", 0.657, 0.6535, 0.6508], ["Mg", 0.0153, 0.3593, 0.9394], ["N", 0.8442, 0.8485, 0.7335], ["O", 0.7862, 0.3286, 0.768], ["N", 0.5255, 0.0249, 0.9215], ["Mg", 0.4999, 0.1209, 0.8818], ["O", 0.0274, 0.6857, 0.8485], ["Mg", 0.6525, 0.665, 0.9439], ["Mg", 0.3319, 0.986, 0.6583], ["O", 0.3538, 0.6659, 0.6375], ["Hf", 0.3572, 0.0223, 0.9408], ["O", 0.6744, 0.8357, 0.9624], ["O", 0.186, 0.5725, 0.8592], ["O", 0.8729, 0.3784, 0.8344], ["O", 0.089, 0.9582, 0.8521], ["Hf", 0.2868, 0.4885, 0.8811], ["N", 0.2942, 0.184, 0.8092], ["O", 0.8474, 0.1681, 0.9551], ["O", 0.8262, 0.6726, 0.9582], ["N", 0.6486, 0.3394, 0.6408], ["O", 0.0016, 0.0008, 0.9601], ["O", 0.1718, 0.3197, 0.6361], ["O", 0.8658, 0.3745, 0.9078], ["Mg", 0.9184, 0.2931, 0.7453], ["O", 0.8316, 0.3187, 0.708], ["O", 0.2173, 0.8791, 0.8059], ["O", 0.4275, 0.5189, 0.8474], ["N", 0.9214, 0.6628, 0.7809], ["Mg", 0.8488, 0.0096, 0.7596], ["O", 0.4995, 0.2037, 0.7516], ["Mg", 0.9895, 0.4814, 0.6907], ["O", 0.0003, 0.9958, 0.6347], ["N", 0.696, 0.0573, 0.7387], ["Hf", 0.2082, 0.4524, 0.7745], ["Mg", 0.1566, 0.3174, 0.7119], ["O", 0.4873, 0.9891, 0.6363], ["O", 0.1243, 0.965, 0.6853], ["Mg", 0.999, 0.3054, 0.6513], ["Mg", 0.0109, 0.0246, 0.7145], ["O", 0.3582, 0.6881, 0.9585], ["Mg", 0.8314, 0.501, 0.6453], ["Mg", 0.3797, 0.2958, 0.892], ["O", 0.727, 0.0584, 0.8032], ["Mg", 0.7209, 0.6368, 0.7771], ["Mg", 0.5522, 0.0006, 0.8329], ["Mg", 0.4971, 0.3712, 0.769], ["O", 0.1698, 0.3341, 0.9591], ["Mg", 0.7539, 0.333, 0.8699], ["Mg", 0.5324, 0.8564, 0.9406], ["O", 0.1927, 0.0312, 0.7475], ["Mg", 0.1722, 0.6735, 0.9423], ["N", 0.0103, 0.4991, 0.6445]]}, "structure_after_r2scan": {"lattice_angstrom": [[9.567, 5.524, 0.0], [-9.567, 5.524, 0.0], [0.0, 0.0, 46.971]], "sites_fractional": [["Ga", 0.0021, 0.4947, 0.6018], ["Ga", 0.1688, 0.8301, 0.5967], ["Ga", 0.9991, 0.001, 0.595], ["Ga", 0.1656, 0.3279, 0.5957], ["Ga", 0.3366, 0.6635, 0.5973], ["Ga", 0.3287, 0.1587, 0.5984], ["Ga", 0.4943, 0.4934, 0.5972], ["Ga", 0.6689, 0.8339, 0.5967], ["Ga", 0.4968, 0.9985, 0.5966], ["Ga", 0.6561, 0.3275, 0.6006], ["Ga", 0.8326, 0.6672, 0.5964], ["Ga", 0.8249, 0.1642, 0.5983], ["N", 0.1667, 0.6609, 0.585], ["N", 0.3306, 0.9949, 0.5828], ["N", 0.1661, 0.164, 0.5825], ["N", 0.3315, 0.4971, 0.5834], ["N", 0.5005, 0.8316, 0.5839], ["N", 0.4946, 0.3292, 0.5837], ["N", 0.6638, 0.663, 0.5842], ["N", 0.8315, 0.9987, 0.5828], ["N", 0.6601, 0.1663, 0.5833], ["N", 0.8334, 0.4976, 0.5862], ["N", 0.0007, 0.8315, 0.5838], ["N", 0.9989, 0.3317, 0.5843], ["Ga", 0.1659, 0.6649, 0.5429], ["Ga", 0.3333, 1.0, 0.5419], ["Ga", 0.1675, 0.1668, 0.5416], ["Ga", 0.3332, 0.4997, 0.5419], ["Ga", 0.5001, 0.8336, 0.5422], ["Ga", 0.4997, 0.3324, 0.5426], ["Ga", 0.6661, 0.666, 0.5422], ["Ga", 0.833, 0.0006, 0.5418], ["Ga", 0.6658, 0.1673, 0.5424], ["Ga", 0.8334, 0.4984, 0.5436], ["Ga", 0.0004, 0.8331, 0.5419], ["Ga", 0.9995, 0.3336, 0.5428], ["N", 0.0, 0.5, 0.5284], ["N", 0.1667, 0.8333, 0.5284], ["N", 0.0, 0.0, 0.5284], ["N", 0.1667, 0.3333, 0.5284], ["N", 0.3333, 0.6667, 0.5284], ["N", 0.3333, 0.1667, 0.5284], ["N", 0.5, 0.5, 0.5284], ["N", 0.6667, 0.8333, 0.5284], ["N", 0.5, 0.0, 0.5284], ["N", 0.6667, 0.3333, 0.5284], ["N", 0.8333, 0.6667, 0.5284], ["N", 0.8333, 0.1667, 0.5284], ["Ga", 0.0, 0.5, 0.4868], ["Ga", 0.1667, 0.8333, 0.4868], ["Ga", 0.0, 0.0, 0.4868], ["Ga", 0.1667, 0.3333, 0.4868], ["Ga", 0.3333, 0.6667, 0.4868], ["Ga", 0.3333, 0.1667, 0.4868], ["Ga", 0.5, 0.5, 0.4868], ["Ga", 0.6667, 0.8333, 0.4868], ["Ga", 0.5, 0.0, 0.4868], ["Ga", 0.6667, 0.3333, 0.4868], ["Ga", 0.8333, 0.6667, 0.4868], ["Ga", 0.8333, 0.1667, 0.4868], ["N", 0.1667, 0.6667, 0.4731], ["N", 0.3333, 1.0, 0.4731], ["N", 0.1667, 0.1667, 0.4731], ["N", 0.3333, 0.5, 0.4731], ["N", 0.5, 0.8333, 0.4731], ["N", 0.5, 0.3333, 0.4731], ["N", 0.6667, 0.6667, 0.4731], ["N", 0.8333, 1.0, 0.4731], ["N", 0.6667, 0.1667, 0.4731], ["N", 0.8333, 0.5, 0.4731], ["N", 0.0, 0.8333, 0.4731], ["N", 1.0, 0.3333, 0.4731], ["Ga", 0.1667, 0.6667, 0.4315], ["Ga", 0.3333, 1.0, 0.4315], ["Ga", 0.1667, 0.1667, 0.4315], ["Ga", 0.3333, 0.5, 0.4315], ["Ga", 0.5, 0.8333, 0.4315], ["Ga", 0.5, 0.3333, 0.4315], ["Ga", 0.6667, 0.6667, 0.4315], ["Ga", 0.8333, 1.0, 0.4315], ["Ga", 0.6667, 0.1667, 0.4315], ["Ga", 0.8333, 0.5, 0.4315], ["Ga", 0.0, 0.8333, 0.4315], ["Ga", 1.0, 0.3333, 0.4315], ["N", 0.0, 0.5, 0.4178], ["N", 0.1667, 0.8333, 0.4178], ["N", 0.0, 0.0, 0.4178], ["N", 0.1667, 0.3333, 0.4178], ["N", 0.3333, 0.6667, 0.4178], ["N", 0.3333, 0.1667, 0.4178], ["N", 0.5, 0.5, 0.4178], ["N", 0.6667, 0.8333, 0.4178], ["N", 0.5, 0.0, 0.4178], ["N", 0.6667, 0.3333, 0.4178], ["N", 0.8333, 0.6667, 0.4178], ["N", 0.8333, 0.1667, 0.4178], ["Ga", 0.0, 0.5, 0.3762], ["Ga", 0.1667, 0.8333, 0.3762], ["Ga", 0.0, 0.0, 0.3762], ["Ga", 0.1667, 0.3333, 0.3762], ["Ga", 0.3333, 0.6667, 0.3762], ["Ga", 0.3333, 0.1667, 0.3762], ["Ga", 0.5, 0.5, 0.3762], ["Ga", 0.6667, 0.8333, 0.3762], ["Ga", 0.5, 0.0, 0.3762], ["Ga", 0.6667, 0.3333, 0.3762], ["Ga", 0.8333, 0.6667, 0.3762], ["Ga", 0.8333, 0.1667, 0.3762], ["N", 0.1667, 0.6667, 0.3625], ["N", 0.3333, 1.0, 0.3625], ["N", 0.1667, 0.1667, 0.3625], ["N", 0.3333, 0.5, 0.3625], ["N", 0.5, 0.8333, 0.3625], ["N", 0.5, 0.3333, 0.3625], ["N", 0.6667, 0.6667, 0.3625], ["N", 0.8333, 1.0, 0.3625], ["N", 0.6667, 0.1667, 0.3625], ["N", 0.8333, 0.5, 0.3625], ["N", 0.0, 0.8333, 0.3625], ["N", 1.0, 0.3333, 0.3625], ["H", 0.3333, 1.0, 0.3408], ["H", 0.1667, 0.1667, 0.3408], ["H", 0.3333, 0.5, 0.3408], ["H", 0.5, 0.8333, 0.3408], ["H", 0.6667, 0.6667, 0.3408], ["H", 0.6667, 0.1667, 0.3408], ["H", 0.8333, 0.5, 0.3408], ["H", 0.0, 0.8333, 0.3408], ["H", 1.0, 0.3333, 0.3408], ["Ga", 0.0017, 0.503, 0.0002], ["Ga", 0.1688, 0.8356, 0.9993], ["Ga", 0.0011, 0.9987, 0.0], ["Ga", 0.1691, 0.3363, 0.9995], ["Ga", 0.3377, 0.6763, 0.9989], ["Ga", 0.3455, 0.1609, 0.0034], ["Ga", 0.5012, 0.504, 0.0015], ["Ga", 0.669, 0.8389, 0.0018], ["Ga", 0.495, 0.019, 0.002], ["Ga", 0.6681, 0.3327, 0.997], ["Ga", 0.8301, 0.6673, 0.9983], ["Ga", 0.8379, 0.1677, 0.9969], ["N", 0.1691, 0.6678, 0.0134], ["N", 0.3238, 0.9907, 0.0187], ["N", 0.174, 0.1688, 0.0117], ["N", 0.3337, 0.5057, 0.0129], ["N", 0.5019, 0.8458, 0.0124], ["N", 0.5066, 0.3408, 0.0142], ["N", 0.6674, 0.6704, 0.014], ["N", 0.8385, 0.0058, 0.0134], ["N", 0.677, 0.1731, 0.0128], ["N", 0.833, 0.5022, 0.0125], ["N", 0.9974, 0.8311, 0.013], ["N", 0.0013, 0.3331, 0.0125], ["Ga", 0.1673, 0.6676, 0.0548], ["Ga", 0.3317, 0.998, 0.0579], ["Ga", 0.1677, 0.1668, 0.0548], ["Ga", 0.3331, 0.501, 0.055], ["Ga", 0.4994, 0.8351, 0.0548], ["Ga", 0.5021, 0.3349, 0.0555], ["Ga", 0.6677, 0.667, 0.0554], ["Ga", 0.8344, 0.0018, 0.0551], ["Ga", 0.6692, 0.1685, 0.0548], ["Ga", 0.8328, 0.5004, 0.0544], ["Ga", 0.9999, 0.8325, 0.0547], ["Ga", 0.9994, 0.3329, 0.0546], ["N", 0.0, 0.5, 0.0689], ["N", 0.1667, 0.8333, 0.0689], ["N", 0.0, 0.0, 0.0689], ["N", 0.1667, 0.3333, 0.0689], ["N", 0.3333, 0.6667, 0.0689], ["N", 0.3333, 0.1667, 0.0689], ["N", 0.5, 0.5, 0.0689], ["N", 0.6667, 0.8333, 0.0689], ["N", 0.5, 0.0, 0.0689], ["N", 0.6667, 0.3333, 0.0689], ["N", 0.8333, 0.6667, 0.0689], ["N", 0.8333, 0.1667, 0.0689], ["Ga", 0.0, 0.5, 0.1106], ["Ga", 0.1667, 0.8333, 0.1106], ["Ga", 0.0, 0.0, 0.1106], ["Ga", 0.1667, 0.3333, 0.1106], ["Ga", 0.3333, 0.6667, 0.1106], ["Ga", 0.3333, 0.1667, 0.1106], ["Ga", 0.5, 0.5, 0.1106], ["Ga", 0.6667, 0.8333, 0.1106], ["Ga", 0.5, 0.0, 0.1106], ["Ga", 0.6667, 0.3333, 0.1106], ["Ga", 0.8333, 0.6667, 0.1106], ["Ga", 0.8333, 0.1667, 0.1106], ["N", 0.1667, 0.6667, 0.1242], ["N", 0.3333, 1.0, 0.1242], ["N", 0.1667, 0.1667, 0.1242], ["N", 0.3333, 0.5, 0.1242], ["N", 0.5, 0.8333, 0.1242], ["N", 0.5, 0.3333, 0.1242], ["N", 0.6667, 0.6667, 0.1242], ["N", 0.8333, 1.0, 0.1242], ["N", 0.6667, 0.1667, 0.1242], ["N", 0.8333, 0.5, 0.1242], ["N", 0.0, 0.8333, 0.1242], ["N", 1.0, 0.3333, 0.1242], ["Ga", 0.1667, 0.6667, 0.1659], ["Ga", 0.3333, 1.0, 0.1659], ["Ga", 0.1667, 0.1667, 0.1659], ["Ga", 0.3333, 0.5, 0.1659], ["Ga", 0.5, 0.8333, 0.1659], ["Ga", 0.5, 0.3333, 0.1659], ["Ga", 0.6667, 0.6667, 0.1659], ["Ga", 0.8333, 1.0, 0.1659], ["Ga", 0.6667, 0.1667, 0.1659], ["Ga", 0.8333, 0.5, 0.1659], ["Ga", 0.0, 0.8333, 0.1659], ["Ga", 1.0, 0.3333, 0.1659], ["N", 0.0, 0.5, 0.1795], ["N", 0.1667, 0.8333, 0.1795], ["N", 0.0, 0.0, 0.1795], ["N", 0.1667, 0.3333, 0.1795], ["N", 0.3333, 0.6667, 0.1795], ["N", 0.3333, 0.1667, 0.1795], ["N", 0.5, 0.5, 0.1795], ["N", 0.6667, 0.8333, 0.1795], ["N", 0.5, 0.0, 0.1795], ["N", 0.6667, 0.3333, 0.1795], ["N", 0.8333, 0.6667, 0.1795], ["N", 0.8333, 0.1667, 0.1795], ["Ga", 0.0, 0.5, 0.2212], ["Ga", 0.1667, 0.8333, 0.2212], ["Ga", 0.0, 0.0, 0.2212], ["Ga", 0.1667, 0.3333, 0.2212], ["Ga", 0.3333, 0.6667, 0.2212], ["Ga", 0.3333, 0.1667, 0.2212], ["Ga", 0.5, 0.5, 0.2212], ["Ga", 0.6667, 0.8333, 0.2212], ["Ga", 0.5, 0.0, 0.2212], ["Ga", 0.6667, 0.3333, 0.2212], ["Ga", 0.8333, 0.6667, 0.2212], ["Ga", 0.8333, 0.1667, 0.2212], ["N", 0.1667, 0.6667, 0.2348], ["N", 0.3333, 1.0, 0.2348], ["N", 0.1667, 0.1667, 0.2348], ["N", 0.3333, 0.5, 0.2348], ["N", 0.5, 0.8333, 0.2348], ["N", 0.5, 0.3333, 0.2348], ["N", 0.6667, 0.6667, 0.2348], ["N", 0.8333, 1.0, 0.2348], ["N", 0.6667, 0.1667, 0.2348], ["N", 0.8333, 0.5, 0.2348], ["N", 0.0, 0.8333, 0.2348], ["N", 1.0, 0.3333, 0.2348], ["H", 0.3333, 1.0, 0.2565], ["H", 0.1667, 0.1667, 0.2565], ["H", 0.3333, 0.5, 0.2565], ["H", 0.5, 0.8333, 0.2565], ["H", 0.6667, 0.6667, 0.2565], ["H", 0.6667, 0.1667, 0.2565], ["H", 0.8333, 0.5, 0.2565], ["H", 0.0, 0.8333, 0.2565], ["H", 1.0, 0.3333, 0.2565], ["Hf", 0.9723, 0.7757, 0.878], ["O", 0.6264, 0.9458, 0.6874], ["O", 0.6478, 0.8475, 0.9101], ["Mg", 0.7069, 0.2068, 0.9341], ["O", 0.4841, 0.4952, 0.6371], ["Mg", 0.3319, 0.0644, 0.7794], ["N", 0.9899, 0.1476, 0.6828], ["O", 0.4522, 0.7373, 0.7288], ["N", 0.0126, 0.6872, 0.9115], ["O", 0.4478, 0.0805, 0.6962], ["Mg", 0.0644, 0.0756, 0.8216], ["Mg", 0.2785, 0.0131, 0.8365], ["Mg", 0.2532, 0.6455, 0.7174], ["Mg", 0.7868, 0.6569, 0.7141], ["O", 0.6357, 0.7501, 0.7911], ["O", 0.6216, 0.4503, 0.8018], ["N", 0.3411, 0.4094, 0.7535], ["Mg", 0.3331, 0.5051, 0.9428], ["Mg", 0.8281, 0.9745, 0.9384], ["N", 0.3773, 0.9265, 0.8604], ["Mg", 0.7567, 0.8657, 0.876], ["O", 0.179, 0.5147, 0.9151], ["O", 0.5067, 0.1182, 0.8086], ["N", 0.4593, 0.1368, 0.9742], ["O", 0.622, 0.6425, 0.6922], ["O", 0.835, 0.677, 0.638], ["O", 0.9381, 0.9393, 0.7947], ["Mg", 0.8625, 0.5233, 0.9381], ["O", 0.9481, 0.6249, 0.705], ["O", 0.9398, 0.9322, 0.9049], ["Hf", 0.4841, 0.9417, 0.7167], ["Mg", 0.6925, 0.3469, 0.7333], ["N", 0.3271, 0.3081, 0.6902], ["Mg", 0.0391, 0.5456, 0.8877], ["Mg", 0.2402, 0.7493, 0.8394], ["N", 0.1864, 0.8516, 0.9595], ["Mg", 0.47, 0.322, 0.6544], ["O", 0.8967, 0.0416, 0.8487], ["O", 0.102, 0.5006, 0.7487], ["Mg", 0.3156, 0.4839, 0.6572], ["O", 0.009, 0.5085, 0.961], ["Mg", 0.491, 0.6817, 0.8224], ["O", 0.769, 0.6938, 0.8695], ["O", 0.6701, 0.121, 0.8659], ["O", 0.6051, 0.8435, 0.848], ["Mg", 0.5049, 0.2832, 0.8252], ["Hf", 0.6251, 0.1201, 0.7744], ["N", 0.8106, 0.1562, 0.637], ["Mg", 0.1349, 0.8164, 0.7045], ["N", 0.3128, 0.1424, 0.6376], ["Mg", 0.0033, 0.83, 0.9416], ["O", 0.4318, 0.947, 0.7618], ["Mg", 0.5004, 0.3225, 0.9499], ["Mg", 0.2749, 0.3387, 0.8294], ["O", 0.1807, 0.7642, 0.7395], ["Mg", 0.0469, 0.084, 0.8772], ["O", 0.6944, 0.3617, 0.9562], ["N", 0.3254, 0.177, 0.9263], ["Mg", 0.3501, 0.1598, 0.7186], ["O", 0.1674, 0.8218, 0.6367], ["Mg", 0.0051, 0.8664, 0.7618], ["Mg", 0.516, 0.8022, 0.7685], ["N", 0.1242, 0.3395, 0.8037], ["Mg", 0.0596, 0.447, 0.8272], ["N", 0.5485, 0.3183, 0.8698], ["Mg", 0.2592, 0.7889, 0.7766], ["Mg", 0.8362, 0.0069, 0.6525], ["N", 0.3362, 0.6807, 0.7976], ["Mg", 0.5458, 0.9171, 0.8839], ["Mg", 0.6591, 0.8147, 0.7136], ["Mg", 0.1925, 0.6709, 0.6532], ["O", 0.2979, 0.8007, 0.6871], ["Mg", 0.0086, 0.7784, 0.8144], ["O", 0.4462, 0.5078, 0.906], ["Hf", 0.1664, 0.1569, 0.6612], ["N", 0.1954, 0.2857, 0.874], ["Mg", 0.7628, 0.9066, 0.8168], ["Mg", 0.1709, 0.2057, 0.7678], ["Mg", 0.9969, 0.6055, 0.7474], ["O", 0.6473, 0.5004, 0.739], ["O", 0.4964, 0.4953, 0.9616], ["Mg", 0.8063, 0.4595, 0.8009], ["Mg", 0.8274, 0.1314, 0.7087], ["Mg", 0.5137, 0.8418, 0.6524], ["Mg", 0.472, 0.4836, 0.7164], ["O", 0.1759, 0.4894, 0.69], ["O", 0.6722, 0.8285, 0.6368], ["Mg", 0.5871, 0.5246, 0.8678], ["N", 0.0047, 0.1771, 0.7425], ["Mg", 0.8237, 0.1679, 0.8383], ["Mg", 0.1588, 0.1634, 0.9452], ["Mg", 0.6469, 0.1602, 0.6517], ["Mg", 0.0126, 0.8429, 0.6492], ["Mg", 0.6539, 0.6549, 0.6513], ["Mg", 0.0115, 0.3594, 0.9387], ["N", 0.8476, 0.8449, 0.7331], ["O", 0.784, 0.3232, 0.77], ["N", 0.5211, 0.0204, 0.9217], ["Mg", 0.4918, 0.1113, 0.8819], ["O", 0.0237, 0.6798, 0.8484], ["Mg", 0.6463, 0.6672, 0.9418], ["Mg", 0.3303, 0.9865, 0.6579], ["O", 0.3515, 0.6633, 0.6377], ["Hf", 0.3538, 0.0204, 0.941], ["O", 0.6713, 0.8355, 0.9629], ["O", 0.1772, 0.5614, 0.8578], ["O", 0.8634, 0.368, 0.8352], ["O", 0.0892, 0.9569, 0.8534], ["Hf", 0.2842, 0.4878, 0.8803], ["N", 0.2869, 0.1811, 0.8107], ["O", 0.8441, 0.1667, 0.9551], ["O", 0.8206, 0.6714, 0.9576], ["N", 0.6469, 0.3347, 0.6411], ["O", 0.998, 0.9983, 0.9603], ["O", 0.1701, 0.3201, 0.6359], ["O", 0.8629, 0.371, 0.9078], ["Mg", 0.9386, 0.3106, 0.7518], ["O", 0.8365, 0.3179, 0.713], ["O", 0.2065, 0.8794, 0.8046], ["O", 0.4253, 0.5191, 0.8468], ["N", 0.9166, 0.6563, 0.7807], ["Mg", 0.8449, 0.9973, 0.76], ["O", 0.5034, 0.2133, 0.7517], ["Mg", 0.9792, 0.4714, 0.6902], ["O", 0.9949, 0.9959, 0.6346], ["N", 0.6758, 0.0168, 0.7427], ["Hf", 0.2403, 0.4908, 0.7755], ["Mg", 0.1515, 0.3161, 0.7114], ["O", 0.4858, 0.9874, 0.6364], ["O", 0.1181, 0.9616, 0.6845], ["Mg", 0.9941, 0.3001, 0.651], ["Mg", 0.0138, 0.0229, 0.7147], ["O", 0.3544, 0.6858, 0.9584], ["Mg", 0.8287, 0.5007, 0.6449], ["Mg", 0.3726, 0.291, 0.8915], ["O", 0.7134, 0.052, 0.8047], ["Mg", 0.722, 0.6399, 0.776], ["Mg", 0.5446, 0.9933, 0.8328], ["Mg", 0.495, 0.3754, 0.7688], ["O", 0.1665, 0.3336, 0.9589], ["Mg", 0.7455, 0.3272, 0.8706], ["Mg", 0.5277, 0.8541, 0.9415], ["O", 0.189, 0.0464, 0.7476], ["Mg", 0.1681, 0.672, 0.9414], ["N", 0.0057, 0.4948, 0.6442]]}, "definitions": "The barrier for holes is the channel's valence edge less the insulator's, and that for electrons is the insulator's conduction edge less the channel's. By our own rule, the glass's valence edge passes over one filled level for every 20 anions, which in oxides usually puts it 0.2 to 0.7 eV under the highest, and with nitrogen can put it further. Its conduction edge passes over up to as many empty levels that are spread over fewer than ten atoms.", "run_times": ["r²SCAN and HSE06 on the channel's crystal (4 atoms): 11 s on 16 vCPUs (Intel Xeon).", "melt, quench and vibrations of the glass with PET-MAD, 6 runs (135 atoms): 2,556 to 2,738 s each on 4 vCPUs (AMD EPYC).", "r²SCAN relaxation of the glass in the DFT code, 6 runs (135 atoms): 140 to 1,741 s each on 16 vCPUs (AMD EPYC, Intel Xeon).", "levels of the glass in the DFT code, once with HSE06 and twice with dielectric-dependent PBE0, 6 runs (135 atoms): 454 to 996 s each on 16 vCPUs (AMD EPYC, Intel Xeon).", "melt and quench of the insulator on the channel with PET-MAD, 10 runs (313 atoms): 1,336 to 3,132 s each on 16 vCPUs (AMD EPYC).", "r²SCAN relaxation of the stack in the DFT code, 10 runs (403 atoms): 524 to 1,206 s each on 16 vCPUs (AMD EPYC, Intel Xeon)."]}